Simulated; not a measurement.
{"formula": "Li2Mn2As2H", "space_group": "I4/mmm", "property": "optical response and colour of a metal", "method": {"name": "r²SCAN", "program": "dft", "known_error": "In our tests on 21 metals, its reflectance near 633 nm missed the measured one by 4 percentage points in the median, but by 19 to 28 in copper, TiN and AuAl₂, and in an earlier test by 38 in VN."}, "notes": ["The spectrum is that of independent particles, without local fields or spin–orbit coupling. The free electrons' damping isn't calculated, but taken as 0.1 eV. The transitions between bands are smeared by 0.1 eV, and their lifetimes, which would smooth peaks and dips, are left out.", "A reflectance is a flat surface's at normal incidence, and the colour is that of its mirror reflection in daylight. They and ε are means over polarisations. The film is free-standing and has that mean ε, and the sunlight is AM1.5G. The sphere is far smaller than the wavelength, and a value for a range is a mean over photon energy. The dip is the lowest clear local minimum from 390 to 750 nm, and its place is only rough.", "These are the figures of the magnetic order that is given, and can change much with that order. The plasma energy and colour can be far off if the moments are false.", "The lowest plasmon is taken as the first energy at which ε₁ rises through zero with an ε₂ under 2, or under 5 if that zero is sharp. The strongest peak of energy loss can lie far higher. Over 8 eV ε₁ often grazes zero, so the plasmon can be many eV wide, and another zero could have counted. Its energy hasn't been tested against measurement.", "The remaining notes are on the crystal's structure and ground state.", "r²SCAN can give a metal moments that are too large, or that the real one lacks, and can choose the wrong order."], "structure": {"cell": {"a": 3.897, "c": 13.417}, "sites": [["Li", "4e", 0, 0, 0.1754], ["Mn", "4c", 0, 0.5, 0], ["As", "4e", 0, 0, 0.3732], ["H", "2a", 0, 0, 0]], "relaxed_in": "r²SCAN", "starting_structure": "a calculated one from the Alexandria database"}, "values": {"unscreened_plasma_energy_of_free_electrons_eV": 3.4, "least_unscreened_plasma_energy_over_polarisations_eV": 2.32, "polarisation_of_plasmon_and_onset": "across c", "lowest_plasmon_eV": 16.86, "interband_onset_eV": null, "reflectance_percent": {"450 nm": 30, "550 nm": 27, "633 nm": 35, "650 nm": 36}, "permittivity_at_633_nm": {"ε1": 2.8, "ε2": 7.5}, "dip_in_reflectance": {"wavelength_nm": 530, "reflectance_percent": 27}, "interband_ε2": {"0.5 eV": 11, "0.75 eV": 8.6, "1 eV": 10, "1.25 eV": 13, "1.5 eV": 11, "2 eV": 7.2, "3 eV": 6.6, "5 eV": 7.5}, "colour_CIELAB": {"L*": 61, "a*": 7, "b*": -1, "C*": 7}, "sunlight_absorbed_by_an_opaque_piece_percent": 61, "daylight_through_a_10_nm_film_percent": 53, "width_of_hyperbolic_range_eV": 0.0, "absorption_of_a_small_sphere_in_water_um2_per_um3": {"400 to 700 nm": 17, "700 to 1350 nm": 9.1}, "mean_interband_ε2_from_800_to_2500_nm": 10}, "ground_state": {"method": "r²SCAN", "program": "dft", "energy_above_hull_meV_per_atom": 62, "magnetic_order": "antiferromagnetic"}, "notes_on_the_results": {"notes": ["The free electrons' plasma energy is 3.40 eV (3.8 across c and 2.3 along c). The plasmon is given for light polarised across c, where the crystal conducts best. That polarisation's ε₁ first rises through zero at 1.00 eV, but with an ε₂ of 14 that is too damped to count as a plasmon. The lowest zero that is sharp, or has little loss, is the plasmon at 16.86 eV.", "Up to 8 eV, the mean ε₂ of the transitions between bands has local peaks of 13 at 1.3 eV and 9.0 at 3.6 eV. For light polarised across c, the ε₂ of the transitions between bands is already over 1 at 0.3 eV, the lowest energy that is looked at, so no onset is given. A clear window, in which it stays under 1 just above the plasmon, is looked for only where the plasmon lies under 5 eV.", "At 633 nm, depending on the polarisation, it reflects 36% across c and 32% along c, a contrast of 4 points.", "Between 0.5 and 5 eV, a small sphere of it in water absorbs with its most prominent peak at 2.07 eV, where its cross-section for each volume is 18 μm² per μm³ and ε is 1.4 + 6.7i for the polarisation that absorbs most. By 5 eV that cross-section has risen further, to 52. The sphere's plasmon needs ε₁ near −3.5 and a small ε₂.", "From 5.33 eV to 6.31 eV, ε₁ is negative for one polarisation and positive for another, and that is the widest of several such stretches. But to count as hyperbolic it has to be larger in size than ε₂ in both, and no such range is 0.05 eV wide. Within that stretch it comes nearest at 5.76 eV, where ε is 1.5 + 6.5i across c and −0.85 + 6.3i along c."]}, "run_times": {"this_property": ["r²SCAN single point with independent-particle optics (7 atoms, 1,024 k-points, 512-point k-mesh for the optics, 76 bands, k·p interpolation between the k-points, spin-polarised): 18 s on 16 vCPUs (AMD EPYC)."]}}